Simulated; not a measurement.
{"formula": "AlCrTiO6", "space_group": "P4_2nm", "property": "band gap", "method": {"name": "HSE06, without phonons or spin–orbit coupling", "program": "dft", "known_error": "In our tests on 44 magnetic insulators of 3d metals, HSE06 missed the measured gap, mostly an edge of absorption, by 0.7 eV on average, and was usually too wide."}, "notes": ["The least direct gap is taken within one spin.", "HSE06 can hold up moments and open a false gap in a compound that is really a metal, as many with one d electron or a mixed valence are.", "The remaining notes are on the crystal's structure and ground state.", "r²SCAN+U can choose the wrong magnetic order, or give one to a crystal that really has none."], "caution": "The crystal's structure or ground state is in some doubt; see the notes after the results.", "values": {"band_gap_eV": 0.95, "gap_type": "indirect", "valence_top_at": "Γ", "conduction_bottom_at": "M", "least_direct_gap_eV": 1.05, "least_direct_gap_at": "Γ", "sizes_of_the_largest_moments_within_atomic_spheres_μB": {"Cr": 1.06}}, "structure": {"cell": {"a": 4.441, "c": 8.698}, "sites": [["Al", "2a", 0, 0, 0], ["Cr", "2a", 0, 0, 0.3296], ["Ti", "2a", 0, 0, 0.6598], ["O", "4c", 0.1904, 0.1904, 0.17], ["O", "4c", 0.2004, 0.2004, 0.4987], ["O", "4c", 0.2077, 0.2077, 0.84]], "relaxed_in": "r²SCAN+U (U = 1 eV on Cr and 1.4 eV on Ti)", "starting_structure": "a calculated one from the Alexandria database"}, "ground_state": {"method": "r²SCAN+U", "program": "dft", "energy_above_hull_meV_per_atom": 99, "band_gap_eV": 0.0, "magnetic_order": "ferromagnetic", "kind_of_order_is_decided_in_this_method": false}, "notes_on_the_results": {"notes": ["Both edges belong to the majority spin.", "The structure was relaxed as a metal's, since r²SCAN+U leaves it no gap.", "The remaining notes are on the crystal's structure and ground state.", "The magnetic order is undecided, since the lowest states are too close to rank with confidence.", "The crystal comes out as a metal with its U, which suits insulators: a U favours moments, and an order of charges or orbitals that would open a gap can be missed."]}, "run_times": {"this_property": ["HSE06 single point with band energies, 3 runs (18 atoms, 108 k-points, spin-polarised): from 78 s to 81 s (both of those: bands at 6 k-points) on 16 vCPUs (AMD EPYC), summing to 4.0 min.", "PBEsol+U single point, 6 runs (18 atoms, 18 k-points, spin-polarised): 10 to 14 s each on 4 vCPUs (AMD EPYC), summing to 71 s.", "PBEsol+U search for the lowest filling of the orbitals (18 atoms, 18 k-points, spin-polarised, light settings): 1.9 min on 4 vCPUs (AMD EPYC).", "Together these used 76 vCPU-minutes."]}}